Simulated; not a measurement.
{"formula": "CsAg3Cl4", "space_group": "Cmmm", "property": "orbital make-up of the electronic states", "method": {"name": "r²SCAN+rVV10, with Löwdin's projections of the states", "program": "our DFT code", "known_error": "In our tests on 61 crystals, our DFT code and VASP agreed within 0.05 eV on a centre and 1 point on a share nine times in ten, but another choice of orbitals often changes a share by 10 to 60% of itself, and typically moves a centre by 0.1 eV, or by 0.3 for an early metal's d and 0.7 for a metal's p."}, "notes": ["Our DFT code projects the states on free atoms' orbitals, made orthogonal by Löwdin's method, and our own script averages over energy, so counts and shares are approximate.", "A shell's centre is the mean energy of the middle 80% of its filled states, over all its element's atoms, and its marks are the means around their 10% and 90% points. Its count includes its share of the bonds, so a formally empty shell has one too.", "Energies are from the valence-band top, and states are counted down to −12 eV, or −17 for Cs 5p and Cl 3p. A shell may have gaps between its marks, so its centre is a mean and needn't be a level. Weight in a distant band can pull a mark far out, and the centre too.", "The shares of the highest filled and the lowest empty state are means over any states that are degenerate with them. Those within 0.3 eV can differ, since a flatter band nearby can outweigh that state.", "The empty d shell of Cs isn't projected on, so the other atoms' shares take in part of that weight.", "These states are calculated without spin–orbit coupling, which would split Cs 5p.", "The remaining notes are on the crystal's structure and ground state.", "r²SCAN+rVV10 puts Cu's and Ag's filled d levels too high, so such a compound's gap is typically 1 to 2 eV too narrow, and can close."], "caution": "Some of these results are doubtful; see the notes after them.", "structure": {"cell": {"a": 7.552, "b": 14.961, "c": 3.997}, "sites": [["Cs", "2a", 0, 0, 0], ["Ag", "2c", 0.5, 0, 0.5], ["Ag", "4j", 0, 0.2427, 0.5], ["Cl", "8q", 0.2365, 0.3708, 0.5]], "relaxed_in": "r²SCAN+rVV10", "starting_structure": "a calculated one from the Alexandria database"}, "values": {"filled_shells": {"Cs 5p": {"electrons_per_atom": 6.0, "centre_eV": -7.92, "lower_mark_eV": -8.3, "upper_mark_eV": -7.0}, "Ag 4d": {"electrons_per_atom": 9.9, "centre_eV": -2.85, "lower_mark_eV": -4.3, "upper_mark_eV": -1.6}, "Cl 3p": {"electrons_per_atom": 5.6, "centre_eV": -3.34, "lower_mark_eV": -5.0, "upper_mark_eV": -1.4}}, "shares_within_0.3_eV_of_the_valence_band_top_percent": {"Cl 3p": 52, "Ag 4d": 46, "the rest": 2}, "shares_within_0.3_eV_of_the_conduction_band_bottom_percent": {"Cl 3p": 5, "Ag 4d": 3, "the rest": 92}, "shares_of_the_highest_filled_state_percent": {"Cl 3p": 54, "Ag 4d": 45, "the rest": 1}, "shares_of_the_lowest_empty_state_percent": {"Ag 4d": 3, "Cl 3p": 2, "the rest": 95}}, "ground_state": {"method": "r²SCAN+rVV10", "program": "our DFT code", "energy_above_hull_meV_per_atom": 130, "magnetic_order": "none"}, "notes_on_the_results": {"notes": ["The highest energy at which Cs 5p holds most of the states is −7.43 eV, and the next band begins 1.80 eV above that.", "The rest of the states lies in shells that aren't named, such as most elements' outer s, or in no orbital, as between the atoms. At the conduction-band bottom it is so large that the named shells are a poor description. Most metals' empty p shells aren't projected on, so their neighbours' counts and shares take in part of that weight."]}, "run_times": {"this_property": ["Our DFT code, r²SCAN+rVV10 single point with density of states (8 atoms, 112 k-points, 1,134-point k-mesh for the density of states): 16 s on 16 vCPUs (Intel Xeon)."]}}